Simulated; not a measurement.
{"stack_from_the_bottom_up": "Pd3Si-terminated Pd2Si(0001) | 7 atomic planes of Ta-terminated rock-salt TaN(111) | Pd3Si-terminated Pd2Si(0001)", "subject": "The electrical resistance and the adhesion of a thin crystalline layer between two conductors, as at the floor of a via in a chip's wiring.", "series": ["Conductors on both sides of 7 atomic planes of Ta-terminated rock-salt TaN(111) (what changes is the conductor, and with it the match of the lattices)", "Liners between two crystals of Pd3Si-terminated Pd2Si(0001) (what changes is the liner, which is one sheet, a film of about 1 nm, or a few such films)"], "method": {"structure": "Plane-wave PAW r²SCAN in our DFT code, at 0 K, with a smooth cutoff centred on 510 eV and no spin–orbit coupling. The slab has 90 atoms and 35 Å², with vacuum beyond it and a dipole correction. Its crystals share one plane lattice, at which each bulk was relaxed along the normal. Each lead's outer planes keep that bulk's spacing, and the upper ones move as one block. The rest was relaxed with 24 k-points in the plane and 0.2 eV of Gaussian smearing, without spin.", "search": "The learned potentials PET-MAD-XS and PET-MAD proposed forms, in 1,260 relaxations and short anneals. Those varied each crystal's translation and twin, and the number of each lead's atoms at its face (by whole formula units), which come from or go to its bulk. The first, independent searches ended 0.00 and 0.04 J/m² over PET-MAD's lowest, and others went on from their forms, so a lower one may well exist. r²SCAN relaxed 5 forms, and the lowest is given. The potentials' search kept only forms whose leads stayed within 0.8 Å of their sites beneath their outermost atoms. This one went beyond that as r²SCAN relaxed it, so forms of its sort weren't searched, and a lower one may exist. Nor do the quoted tests of the relaxed depth cover such a form. The faces, their terminations and orientation, and the repeat were chosen, and not searched. The interfaces were kept sharp, so mixing and reaction weren't tried. A separate search, which let N move, follows the structure.", "resistance": "Landauer transmission at zero bias between two semi-infinite perfect crystals, from plane-wave PAW DFT in our DFT code, in r²SCAN, PBEsol and LAK (the meta-GGA of Lebeda, Aschebrock and Kümmel), all on one structure. The junction's potential comes from a slab of 136 atoms, with about 15 Å or more of each crystal, k-points that span 38 Å or more, a Gaussian smearing of 0.1 eV and no search for lower electronic states. Each crystal's potential comes from a bulk run of its own. The plane waves fade out smoothly around 510 eV in r²SCAN, 480 eV in PBEsol and 570 eV in LAK. The conductance per area, G, is averaged over the electrons' energies at 300 K, with the atoms at rest, and is summed over 1,660 inequivalent k-points in r²SCAN, which the program refined. With G₁ and G₂ the perfect crystals' ballistic conductances, the specific resistance is 1/G − (1/G₁ + 1/G₂)/2, a formula that takes the arriving electrons' directions to be randomised. 1 fΩ m² is 10⁻¹⁵ Ω m².", "adhesion": "The work of adhesion parts two materials. A bare lead is left with a perfect, pure face, for which any atoms come from or go to its bulk, and a film stays on its other side. The lower Pd2Si was also relaxed bare from its form in the stack, which ended within 0.01 J/m² of that face. The upper Pd2Si was also relaxed bare from its form in the stack, which ended within 0.01 J/m² of that face. Each half keeps the stack's plane lattice, and was shaken and relaxed by r²SCAN, with no search for reconstructions. The energies are single points with 48 k-points and 0.15 eV of smearing, extrapolated to none, each with a search for lower electronic states, which tries other magnetic orders in r²SCAN only. PBEsol and RPBE use r²SCAN's structures, scaled evenly to their own mean volume of the two leads."}, "checks_and_errors": {"resistance": "This method missed its lab check. On sharp joins of 27 pairs of elemental metals, the main method differed from the resistances measured in cold, mostly sputtered multilayers by a factor of 1.8 on average, with 16 too high, and several off by over threefold. A magnet counted by a quarter of the sum of its two spins' resistances. Without the 4 pairs that mix most in those samples the mean factor was 1.6. Where two pairs' measurements differ by over 75%, it ordered them rightly 83% of the time. Through a layer of h-BN it was many orders of magnitude under the one measurement, whose transferred sheet may not have been in clean contact. We found no usable measurement for a conducting liner, a residue or a compound's join. As a second code, SIESTA with TBtrans repeated 88 of our smaller junctions in PBEsol, on the same structures and by the same formula. Of those, 53 had a liner or residue, and 81 were drawn at random. It gave no result on 2 more. It hadn't finished 2 more. Our DFT code's whole resistance differed from SIESTA's by a median 1.9%, and by at most 17%.", "adhesion": "Works of adhesion missed our lab check, on 12 similar pairs, nearly all with Cu. Clean cells at 0 K differed from the measurements, most of which were made hot, by 99% of their size on average (10 too high).", "our_tests_of_these_stacks": "In 12 stacks, longer leads with refined k-points moved the resistance by under 4%, but by 9% through graphene. In eight, denser k-points moved the work by under 1%. Relaxing 4 Å more of each lead moved the work by up to 3%, and the resistance by up to 4% in six joins and by 5, 9 and 21% through three crystalline films. In 11 such stacks drawn at random, a search of twice the effort from another seed found a form over 0.01 J/m² lower once, by 0.08 J/m². The match matters more: Mo(001) | TiN(001) | Mo(001) had about three times the resistance and twice the adhesion with Mo[100] along TiN[110], atom for atom, as with their cube axes aligned, at 8:9 cells. ", "limits": "The film has no vacancies or grain boundaries, and its atoms are at rest, so it lacks a real film's own resistivity, and its resistance needn't rise with its thickness. A real liner is often amorphous, off its formula or oxidised. A small repeat has no widely spaced misfit dislocations, and fixes the crystals' orientation and strain. The given work keeps TaN's Ta face ideal, both in the stack and bare, though the bare face is only a local minimum. "}, "layers_in_r²SCAN": {"lower Pd2Si": {"crystal": "Fe2P type", "surface_cells": 1, "principal_strains_in_the_plane_percent": [-1.3, -1.3], "strain_along_the_normal_percent": 2.2}, "TaN": {"crystal": "rock salt", "surface_cells": 4, "principal_strains_in_the_plane_percent": [2.7, 2.7], "height_from_its_lowest_atom_to_its_highest_A": 7.54, "mean_and_largest_distance_of_an_atom_from_its_crystal's_site_A": [0.19, 0.38], "least_angle_between_its_closest_rows_of_metal_or_Si_atoms_and_those_of_the_crystal_below_deg": 9}, "upper Pd2Si": {"crystal": "Fe2P type", "surface_cells": 1, "principal_strains_in_the_plane_percent": [-1.3, -1.3], "strain_along_the_normal_percent": 2.2, "least_angle_between_its_closest_rows_of_metal_or_Si_atoms_and_those_of_the_crystal_below_deg": 9, "orientation": "the lower lead's"}, "atoms_added_to_the_lower_and_the_upper_lead's_perfect_face": [0, 0]}, "resistance": {"by_method": {"r²SCAN": {"specific_resistance_fOhm_m2": 5.06, "conductance_per_fOhm_m2": 0.1404, "perfect_crystal's_ballistic_conductance_per_fOhm_m2": 0.484, "percent_of_channels_reflected": 71.0, "program's_estimate_of_the_k_sum's_error_in_the_conductance_percent": 0.9}, "PBEsol": {"specific_resistance_fOhm_m2": 4.88, "conductance_per_fOhm_m2": 0.1436, "perfect_crystal's_ballistic_conductance_per_fOhm_m2": 0.48, "percent_of_channels_reflected": 70.1, "program's_estimate_of_the_k_sum's_error_in_the_conductance_percent": 1.0}, "LAK": {"specific_resistance_fOhm_m2": 5.11, "conductance_per_fOhm_m2": 0.1396, "perfect_crystal's_ballistic_conductance_per_fOhm_m2": 0.487, "percent_of_channels_reflected": 71.3, "program's_estimate_of_the_k_sum's_error_in_the_conductance_percent": 0.9}}, "range_across_methods_as_percent_of_their_mean": 4.5, "what_it_adds_to_a_via_of_10_by_10_nm_in_r²SCAN_ohm": 50.6}, "adhesion": {"lower Pd2Si | TaN": {"work_of_adhesion_J_m2": {"r²SCAN": 4.08, "PBEsol": 4.38, "RPBE": 3.42}, "work_functions_of_the_parted_faces_in_r²SCAN_eV": {"lower half": 4.62, "upper half": 4.92}}, "TaN | upper Pd2Si": {"work_of_adhesion_J_m2": {"r²SCAN": 4.08, "PBEsol": 4.38, "RPBE": 3.42}, "work_functions_of_the_parted_faces_in_r²SCAN_eV": {"lower half": 4.92, "upper half": 4.62}}}, "other_low_forms": [{"upper_lead's_orientation": "turned by 180° about the normal from the given form's", "r²SCAN_energy_over_the_given_form_J_m2": 0.023, "r²SCAN_specific_resistance_fOhm_m2": 3.93, "doubts": ["Some of these results are doubtful; see the notes after them."], "notes": ["The lower Pd2Si is partly rebuilt. In each repeat 1 Si site, 1.8 Å beneath its perfect face, has no such atom within 0.8 Å. The nearest Si to it is 1.50 Å away, and 1.5 Å further out.", "The upper Pd2Si is partly rebuilt. In each repeat 1 Si site, 1.8 Å beneath its perfect face, has no such atom within 0.8 Å. The nearest Si to it is 1.50 Å away, and 1.5 Å further out."], "notes_on_the_results": {"doubts": ["In r²SCAN: a crystal's potential in the slab strays from its bulk's by over 0.15 eV somewhere, so the slab may be too short."]}}], "with_copper_for_comparison": {"Cu(111) | 7 atomic planes of Ta-terminated rock-salt TaN(111) | Cu(111)": {"specific_resistance_fOhm_m2": {"r²SCAN": 2.15, "PBEsol": 2.08, "LAK": 2.22}, "least_work_of_adhesion_J_m2": {"r²SCAN": 4.02, "PBEsol": 4.27, "RPBE": 3.26}, "notes": ["These values are for the TaN's ideal Ta face. The lowest form that we found with N moved out from beneath such a face (2 N at the lower face and 2 N at the upper face, where each plane has 9 sites) is 0.63 J/m² lower in r²SCAN (8% of the two interfaces' summed works). Its resistance in fΩ m² is 3.26 in r²SCAN, 3.02 in PBEsol and 3.39 in LAK. Parting that form where it has such N takes 3.08 and 3.06 J/m² in r²SCAN, counted to bare TaN that keeps the moved N, and not to the ideal bare face, which mostly lies higher. That form also has the other twin and another number of atoms at a conductor's face."]}}, "bonds_and_charges_in_r²SCAN": {"lower Pd2Si | TaN": {"spacing_of_the_two_first_layers_A": 2.14, "their_ranges_of_heights_A": [0.37, 0.28], "pairs_of_the_two_materials": {"Si-N": {"shortest_A": 3.59}, "Si-Ta": {"shortest_A": 2.73, "within_3.07_A": {"per_nm2": 17.0, "mean_A": 2.88}}, "Pd-N": {"shortest_A": 3.31}, "Pd-Ta": {"shortest_A": 2.65, "within_3.41_A": {"per_nm2": 31.1, "mean_A": 2.95}}}, "atoms_at_the_interface": {"lower Pd2Si": {"Pd": {"atoms": 3, "mean_bader_charge_e": -0.86}, "Si": {"atoms": 2, "mean_bader_charge_e": 0.35}}, "TaN": {"Ta": {"atoms": 4, "mean_bader_charge_e": 1.44}}}}, "TaN | upper Pd2Si": {"spacing_of_the_two_first_layers_A": 2.13, "their_ranges_of_heights_A": [0.26, 0.37], "pairs_of_the_two_materials": {"N-Si": {"shortest_A": 3.58}, "N-Pd": {"shortest_A": 3.34}, "Ta-Si": {"shortest_A": 2.74, "within_3.07_A": {"per_nm2": 17.0, "mean_A": 2.88}}, "Ta-Pd": {"shortest_A": 2.67, "within_3.41_A": {"per_nm2": 31.1, "mean_A": 2.95}}}, "atoms_at_the_interface": {"TaN": {"Ta": {"atoms": 4, "mean_bader_charge_e": 1.43}}, "upper Pd2Si": {"Si": {"atoms": 2, "mean_bader_charge_e": 0.34}, "Pd": {"atoms": 3, "mean_bader_charge_e": -0.86}}}}, "the leads' deeper relaxed planes": {"lower Pd2Si": {"Pd": {"atoms": 9, "mean_bader_charge_e": -0.39}, "Si": {"atoms": 4, "mean_bader_charge_e": 0.78}}, "upper Pd2Si": {"Si": {"atoms": 4, "mean_bader_charge_e": 0.79}, "Pd": {"atoms": 9, "mean_bader_charge_e": -0.39}}}, "net_bader_charge_e_per_nm2": {"lower Pd2Si": -6.1, "TaN": 12.2, "upper Pd2Si": -6.1}}, "notes": ["These values are for the TaN's ideal Ta face. The lowest form that we found with N moved out from beneath such a face (1 N at the lower face, where each plane has 4 sites) is 0.18 J/m² higher in r²SCAN (4% of that interface's work). So small a repeat can't show whether a smaller share would gain.", "The lower Pd2Si is partly rebuilt. In each repeat 1 Si site, 1.8 Å beneath its perfect face, has no such atom within 0.8 Å. The nearest Si to it is 1.48 Å away, and 1.5 Å further out.", "The upper Pd2Si is partly rebuilt. In each repeat 1 Si site, 1.8 Å beneath its perfect face, has no such atom within 0.8 Å. The nearest Si to it is 1.46 Å away, and 1.5 Å further out.", "In r²SCAN, PBEsol and LAK: a crystal's potential in the slab strays from its bulk's by over 0.15 eV somewhere, so the slab may be too short."], "structure": {"about": "The relaxed slab. Its first 13 atoms and its next 13 are perfect crystal, which the lower and the upper lead continue.", "cell_A": [[6.387, 0.0, 0.0], [-3.1935, 5.5313, 0.0], [0.0, 0.0, 47.0]], "atoms_A": [["Pd", 1.261, 1.504, 10.077], ["Pd", 3.866, 3.688, 10.077], ["Pd", 4.454, 0.34, 10.077], ["Si", 0.0, 3.688, 10.077], ["Pd", -0.841, 5.144, 8.289], ["Pd", 1.682, 3.688, 8.289], ["Pd", -0.841, 2.231, 8.289], ["Si", 3.194, 1.844, 8.289], ["Si", 0.0, 0.0, 8.289], ["Pd", 1.261, 1.504, 6.5], ["Pd", 3.866, 3.688, 6.5], ["Pd", 4.454, 0.34, 6.5], ["Si", 0.0, 3.688, 6.5], ["Si", 3.043, 0.046, 35.884], ["Pd", 4.304, 2.229, 35.884], ["Pd", 0.521, 0.046, 35.884], ["Pd", 1.11, 3.393, 35.884], ["Si", -0.151, 1.889, 37.672], ["Si", 3.043, 3.733, 37.672], ["Pd", -0.991, 4.121, 37.672], ["Pd", 4.724, 0.046, 37.672], ["Pd", 2.202, 1.502, 37.672], ["Si", 3.043, 0.046, 39.461], ["Pd", 4.304, 2.229, 39.461], ["Pd", 0.521, 0.046, 39.461], ["Pd", 1.11, 3.393, 39.461], ["Pd", 1.554, 1.743, 17.3], ["Pd", 3.914, 3.281, 17.259], ["Pd", 4.11, 0.477, 17.233], ["Si", -0.037, 3.702, 17.224], ["Pd", -1.091, 5.121, 15.456], ["Pd", 1.762, 3.886, 15.457], ["Pd", -0.683, 2.057, 15.449], ["Si", 3.193, 1.838, 15.318], ["Si", 3.198, 5.511, 16.927], ["Pd", 1.43, 1.631, 13.607], ["Pd", 3.892, 3.476, 13.618], ["Pd", 4.262, 0.418, 13.622], ["Si", 0.003, 3.687, 13.728], ["Pd", -0.899, 5.107, 11.867], ["Pd", 1.684, 3.758, 11.862], ["Pd", -0.783, 2.197, 11.864], ["Si", 3.194, 1.842, 11.743], ["Si", 0.002, 0.001, 12.286], ["Ta", 1.728, 4.33, 19.205], ["Ta", -1.599, 4.68, 19.369], ["Ta", -0.24, 1.752, 19.256], ["Ta", 3.178, 1.782, 19.481], ["N", 1.377, 2.693, 20.542], ["N", -1.543, 2.769, 20.575], ["N", 6.205, 0.043, 20.51], ["N", 0.151, 5.398, 20.4], ["Ta", -0.048, 3.845, 21.822], ["Ta", 3.151, 3.668, 21.56], ["Ta", 4.594, 0.889, 21.877], ["Ta", 1.557, 0.836, 21.6], ["N", -0.036, 1.809, 22.924], ["N", 2.961, 1.947, 23.019], ["N", 1.684, 4.482, 22.973], ["N", -1.811, 4.615, 23.019], ["Ta", 4.7, 2.704, 24.237], ["Ta", 1.393, 2.738, 24.373], ["Ta", 3.191, 0.006, 24.061], ["Ta", 6.19, 0.047, 24.342], ["N", 4.419, 1.012, 25.521], ["N", 1.527, 0.747, 25.39], ["N", -0.114, 3.847, 25.449], ["N", 3.07, 3.655, 25.474], ["Ta", 2.722, 1.876, 26.745], ["Ta", -0.171, 1.879, 26.489], ["Ta", -1.725, 4.422, 26.689], ["Ta", 1.526, 4.806, 26.655], ["Si", 3.054, 0.029, 28.739], ["Pd", 4.602, 1.999, 28.702], ["Pd", 0.582, 0.424, 28.684], ["Pd", 0.752, 3.245, 28.708], ["Si", -0.154, 1.89, 30.646], ["Si", 3.036, 3.729, 29.053], ["Pd", -1.218, 4.16, 30.511], ["Pd", 1.628, 5.365, 30.505], ["Pd", 2.344, 1.675, 30.503], ["Si", 3.045, 0.047, 32.234], ["Pd", 4.468, 2.105, 32.343], ["Pd", 0.548, 0.252, 32.35], ["Pd", 0.922, 3.314, 32.341], ["Si", -0.15, 1.889, 34.215], ["Si", 3.042, 3.735, 33.698], ["Pd", -1.048, 4.154, 34.095], ["Pd", 1.529, 5.511, 34.096], ["Pd", 2.261, 1.537, 34.097]]}, "forms_with_N_moved_into_an_interface": {"method": "A separate search moved N from the plane just beneath either Ta face into the interface, and left vacancies. An N counts as moved if it ends beyond the outer Ta plane's mean height. In 270 relaxations, the learned potentials PET-MAD-XS and PET-MAD varied how many moved, their places and the crystals' translation. r²SCAN relaxed their lowest form for 3 counts of moved N. The share between the two faces is the potentials' choice, and an energy covers both. N wasn't taken from deeper planes or dissolved in a neighbour, so a lower form may well exist, and no barrier was calculated. The single points, transmissions and partings are made as for the given form, and the last two only where this one is lower.", "r²SCAN_energy_over_the_lowest_ideal_form_on_the_relaxations'_k_points_J_m2": {"1 N at the lower face and 0 at the upper": 0.17, "1 N at the lower face and 1 at the upper": 0.24, "2 N at the lower face and 1 at the upper": 0.88}, "the_lowest": {"form": "At lower Pd2Si | TaN, 1 N, for a plane's 4, lies 1.0 Å beyond the mean height of the TaN's outer Ta plane, and 1.8 Å from the nearest atom (Si) of the other material.", "single_point_energy_over_the_given_form_J_m2": {"r²SCAN": 0.18, "PBEsol": 0.29, "RPBE": 0.14}}}, "run_times": ["r²SCAN relaxation of a bulk crystal, in our DFT code, 2 runs (9 atoms): 10 to 12 s each on 16 vCPUs (AMD EPYC).", "r²SCAN relaxation of a bulk crystal, in our DFT code (2 atoms): 6 s on 8 vCPUs (AMD EPYC).", "r²SCAN relaxation of the bulk crystals on their common plane lattice, in our DFT code (9 atoms): 76 s on 16 vCPUs (Intel Xeon).", "search for the stack's forms with the learned potentials PET-MAD-XS and PET-MAD, 4 runs (90 atoms): 952 to 1,868 s each on 16 vCPUs (AMD EPYC).", "r²SCAN relaxation of the stack, in our DFT code, 5 runs (90 atoms): 818 to 2,464 s each on 16 vCPUs (AMD EPYC, Intel Xeon).", "r²SCAN single point, in our DFT code, in which at least one calculation stopped for want of memory, 3 runs: 579 to 636 s each on 16 vCPUs (AMD EPYC).", "r²SCAN single point, in our DFT code, 2 runs (90 atoms): 918 to 1,131 s each on 32 vCPUs (AMD EPYC).", "r²SCAN relaxation of one of the parted halves, in our DFT code, 6 runs (31 to 59 atoms): 80 to 344 s each on 16 vCPUs (AMD EPYC, Intel Xeon).", "r²SCAN single point, in our DFT code, 4 runs (31 to 59 atoms): 278 to 1,318 s each on 16 vCPUs (AMD EPYC, Intel Xeon).", "PBEsol relaxation of a bulk crystal, in our DFT code, 2 runs (9 atoms): 17 s each on 16 vCPUs (AMD EPYC).", "PBEsol single point, in our DFT code, 4 runs (31 to 59 atoms): 140 to 1,161 s each on 16 vCPUs (AMD EPYC, Intel Xeon).", "RPBE relaxation of a bulk crystal, in our DFT code, 2 runs (9 atoms): 18 to 20 s each on 16 vCPUs (AMD EPYC).", "RPBE single point, in our DFT code, 4 runs (31 to 59 atoms): 124 to 782 s each on 16 vCPUs (AMD EPYC, Intel Xeon).", "PBEsol single point, in our DFT code, in which at least one calculation stopped for want of memory, 2 runs: 237 to 243 s each on 16 vCPUs (AMD EPYC).", "PBEsol single point, in our DFT code (90 atoms): 421 s on 32 vCPUs (AMD EPYC).", "RPBE single point, in our DFT code, in which at least one calculation stopped for want of memory, 2 runs: 181 to 256 s each on 16 vCPUs (AMD EPYC).", "RPBE single point, in our DFT code (90 atoms): 432 s on 32 vCPUs (AMD EPYC).", "r²SCAN transmission in our DFT code, 3 runs (136 atoms): 62 to 303 s each on one H100.", "PBEsol transmission in our DFT code, 2 runs (136 atoms): 62 to 262 s each on one H100.", "LAK transmission in our DFT code, 2 runs (136 atoms): 73 to 343 s each on one H100.", "search for forms with N moved into an interface with the learned potentials PET-MAD-XS and PET-MAD (90 atoms): 302 s on 16 vCPUs (Intel Xeon).", "r²SCAN relaxation of the stack, in our DFT code, 3 runs (90 atoms): 23 to 33 s each on one H100.", "r²SCAN single point, in our DFT code (90 atoms): 68 s on one H100.", "PBEsol single point, in our DFT code (90 atoms): 37 s on one H100.", "RPBE single point, in our DFT code (90 atoms): 45 s on one H100."]}